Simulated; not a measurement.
{"title": "A matched pair for the selective deposition of Ru: Ru(EtCp)₂, with no inhibitor, on oxidised Mo and on SiOCH", "precursor": "Ru(EtCp)₂ [bis(ethylcyclopentadienyl)ruthenium]", "co-reactant": "H₂ [hydrogen]", "series": ["Selective deposition: Ru(EtCp)₂ [bis(ethylcyclopentadienyl)ruthenium], with no inhibitor, on two surfaces. The first is each member in turn, and the second is methylated amorphous SiO₂ (a model of SiOCH), with 2.8 Si–CH₃ and 1.4 OH per nm²"], "method": "Plane-wave PAW DFT, on periodic slabs. Learned potentials quenched any glass and proposed the poses and paths, and r²SCAN+rVV10 refined the lowest, so it gives the structures, bond lengths and charges. The other functionals' energies are single points on those structures, with hybrids only where the slab has a gap. A lower pose or path may exist, and only a few sorts of first reaction were searched.", "known_errors": "Such calculations failed our test of whether they predict a measured selectivity. A kinetic rule, which we fixed beforehand, turned their energies into a call of growth on one surface, on the other, or with no selectivity. It was right for 22 of 50 published cases (44%), where always saying “no selectivity” is right for 25. Of the 25 selective cases it got 6 and had 3 backwards, and it called 9 of the other 25 selective. Where all the functionals agreed it was right for 19 of 38. On 24 further cases it got 11, as does that same guess. This tests the slabs, the energies and that rule together, and says nothing of any one energy's accuracy. The simpler comparisons of rates that are given here weren't tested themselves, and neither they nor the methods' agreement should be read as a forecast of whether or where a film grows. Each surface is one small, ideal patch, which is taken to stay as it is. A rate is that of the most reactive site that was found, however scarce, so a face with few such sites can seem as reactive as one with many. Steps, grain boundaries, dirt, later reactions, the precursor's decomposition in the gas and the growth of nuclei are left out, so a ratio of first steps' rates isn't a film's selectivity. This method's transition states missed our check against measurements: r²SCAN+rVV10 put 18 of 19, mostly of small molecules on silicon and metals, lower against the gas than experiments do, and was off by 0.38 eV on average (76% of their mean size, or 3.7 decades in a rate at 250 °C), and rev-vdW-DF2 by 0.30 eV (59%). A second check judged r²SCAN+rVV10's mean errors by pass marks that we fixed beforehand. Its measurements are mostly of small molecules, and its desorptions mostly of weakly bound ones, near 200 K. The 55 free-energy barriers to desorption from metals were 22% off, mostly too high, which passes, but is no better than guessing one value for all (rev-vdW-DF2 was 30% off, mostly too low, and misses). Without Au and Ag r²SCAN+rVV10's error is 32%, which would miss. The 31 on bare oxides and graphite were 18% off, which passes (rev-vdW-DF2 was 29% off, and misses). The 20 prefactors of desorption were 1.5 decades off, mostly too high, which only just passes, but is no better than guessing one value for all. The 16 free-energy barriers to a first reaction on metals were 26% off, mostly too low, which misses (rev-vdW-DF2 was 26% off, mostly too low, and misses). The 14 free-energy barriers to a layer's decomposition on metals were 51% off, mostly too high, which misses, and is no better than guessing one value for all (rev-vdW-DF2 was 50% off, and misses). The worst was four times too high, in a perfect layer that left its fragments no free site, and 3 more layers gave no value. The 10 chances that a precursor reacts at a collision were 4.2 decades off, too high in 8, which misses, and is no better than guessing one value for all (rev-vdW-DF2 was 4.0 decades off, too high in 8, and misses). About half of those references are our estimates from the dose that saturates a face, whereas the calculation is for its best site. The 12 chances that H₂ or CH₄ reacts at a collision with a metal were 1.6 decades off, too high in 12, which passes (rev-vdW-DF2 was 1.0 decades off, too high in 10, and passes). The 43 full layers' densities were 27% off, which misses. On metals the outcome was right for 42 of 43 molecules that react on heating, and 18 of 27 that leave whole, which misses. Another 5 of its slowest cases hadn't ended. No rate was checked for a precursor of Mo, Ru or Hf, on a native oxide, or for any precursor on a layer. The SiOCH slab may not be in its lowest form. ", "definitions": "Energies are electronic ones, in eV, with no zero-point term. A binding energy, a top and a reaction energy count from the surface and the molecule apart, and are negative where they lie lower. A reaction's top is its highest saddle, or what stands in for one, and its products may lie higher still. Its barrier is that top above the whole molecule's bound state, as it's given. No barrier was searched between that state and the gas or a path's start, so the desorption barrier is taken as the binding's size. A reaction's values are those of the site where its path was followed, and its product may lie lower at another. A table of the fastest reaction's rates takes each method's own fastest at each temperature. A star marks what is bound to the surface, and ·H a molecule or ligand that has taken up a hydrogen.", "rates": {"about": "Rates are by transition-state theory, from each named method's energies on r²SCAN+rVV10's structures, with a value for each temperature. The spread is the range of the methods' logarithms. rev-vdW-DF2 and optB88-vdW are close kin, so their agreement shows little. Gases are ideal, with their translation, rigid rotation, symmetry number and spin. Calculated vibrations are r²SCAN+rVV10's harmonic ones, of the whole molecule and of the surface's light atoms that it engages. A small imaginary one counts as real, and any under 50 cm⁻¹ is raised to that. Estimated vibrations come from a rule of ours, which turns a gas's rigid motions into soft vibrations and is fitted to calculated ones, so their prefactors are only typical ones. On 919 calculated states, most of them outside that fit, it misses the free energy's thermal part by 12% on average (about 13-fold in a rate at 280 °C), and by far more with bulky ligands, so it's shifted to match a like calculated state where there is one. Where H₂ meets a precursor's fragment, the estimate for a top or an added product is instead the median of the like calculated ones, which misses those by 7% on average. Every site is taken to cover 0.2 nm², to match the calculated one, to ignore its neighbours and to trap each molecule that strikes it while it's empty. Desorption follows from that by detailed balance. “At once” marks a constant over kT/h, about 10¹³ s⁻¹, where this theory fails and no spread is given. A reaction's rate is how fast an unreacted site is converted for good, if that were its only reaction. A product can fall back until its by-product leaves, or until a further step uses it up, which is assumed to take a second. Only the time that a site spends unreacted is counted, so a rate can exceed that step's. The rate includes the wait for a molecule, so it can't exceed the collisions, and methods that all reach that limit may still differ on the barrier. Tunnelling, other conformers and a weakly bound molecule's free gliding are left out, so the spread isn't the whole error. These are single steps on an ideal face, and not rates of growth.", "celsius": [150, 250, 350], "pressures_Pa": {"precursor": 10, "co-reactant": 100}}, "surfaces": {"oxidised Mo": {"is": "amorphous MoO₃ with 4.1 OH per nm² (a model of molybdenum's native oxide)", "note": "This is one patch of 1.5 nm² of one glass, whose sites differ from each other and from other patches'. It has a hollow about 5 Å deep. All of its Mo is Mo(VI), where a real native oxide has lower oxides and the metal beneath it, which can take or give electrons.", "slab's_band_edges_from_the_vacuum_eV": {"r²SCAN+rVV10": {"highest_filled": -8.36, "lowest_empty": -6.07}, "HSE06-D3(BJ)": {"highest_filled": -9.15, "lowest_empty": -5.84}}}, "SiOCH": {"is": "methylated amorphous SiO₂ (a model of SiOCH), with 2.8 Si–CH₃ and 1.4 OH per nm²", "note": "This is one patch of 1.5 nm² of one glass, whose sites differ from each other and from other patches'. It has strained small rings, and hollows about 5 Å deep. Its methyls are all on top, where a real low-k film also has them inside, and often pores.", "slab's_band_edges_from_the_vacuum_eV": {"r²SCAN+rVV10": {"highest_filled": -7.73, "lowest_empty": -1.43}, "HSE06-D3(BJ)": {"highest_filled": -8.57, "lowest_empty": -1.24}}}}, "precursor_on_the_clean_surfaces": {"oxidised Mo": {"cell": "1.46 nm², 105 atoms before the gas, 1×1 k-points and 540 eV", "doubts": ["Some of these results are doubtful; see the notes after them."], "whole_molecule": {"held_by": "its charge, as an ion, with no bond or hydrogen bond, going by distances", "shortest_distances_Å": {"its H to the face's Mo": 3.08}, "bader_charge_of_the_bound_molecule_e": 0.97, "binding_energy_eV": {"r²SCAN+rVV10": -1.49, "rev-vdW-DF2": -1.18, "optB88-vdW": -1.64, "HSE06-D3(BJ)": -1.62, "spread": "0.46 eV (31%)"}, "vibrations": "calculated", "desorption": {"log10_prefactor_per_second_at_250_C": 16.7, "log10_rate_constant_per_second": {"r²SCAN+rVV10": [0.5, 3.7, 5.7], "rev-vdW-DF2": [4.2, 6.6, 8.2], "optB88-vdW": [-1.2, 2.2, 4.5], "HSE06-D3(BJ)": [-1.1, 2.4, 4.6], "spread": [5.4, 4.4, 3.7]}}}, "fastest_reaction_by_r²SCAN+rVV10_at_250_C": {"equation": "O–H* + Ru(EtCp)₂ → O–Ru(EtCp)* + EtCpH", "sort": "exchange of its EtCp with the face's O–H", "lengths_at_its_top_Å": {"O–H, parting": 2.06, "H–C, forming": 1.11, "Ru–O, forming": 2.85}, "barrier_eV": {"r²SCAN+rVV10": 1.35, "rev-vdW-DF2": 1.19, "optB88-vdW": 1.27, "HSE06-D3(BJ)": 1.47, "spread": "0.28 eV (21%)"}, "top_eV": {"r²SCAN+rVV10": -0.13, "rev-vdW-DF2": 0.01, "optB88-vdW": -0.36, "HSE06-D3(BJ)": -0.15, "spread": "0.37 eV (285%)"}, "reaction_energy_with_the_by_product_in_the_gas_eV": {"r²SCAN+rVV10": 0.47, "rev-vdW-DF2": 0.59, "optB88-vdW": 0.31, "HSE06-D3(BJ)": 0.58, "spread": "0.28 eV (60%)"}, "desorption_barrier_of_the_by_product_eV": {"r²SCAN+rVV10": 1.32, "rev-vdW-DF2": 1.26, "optB88-vdW": 1.45, "HSE06-D3(BJ)": 1.18, "spread": "0.27 eV (20%)"}, "vibrations": "calculated", "log10_prefactor_per_second_at_250_C": 11.7}, "note_on_the_rates": "They take the molecule to wait as the bound ion, whose coverage isn't known. An empty site's rate, which is an upper limit, has a log10 of -0.9 at 250 °C in r²SCAN+rVV10.", "log10_rate_of_the_fastest_reaction_per_site_per_second": {"r²SCAN+rVV10": [-4.8, -1.5, -0.9], "rev-vdW-DF2": [-3.0, -2.2, -2.0], "optB88-vdW": [-4.5, -0.7, 0.8], "HSE06-D3(BJ)": [-6.8, -2.9, -0.9], "spread": [3.8, 2.2, 2.8]}, "other_reactions": [{"equation": "Ru(EtCp)₂ → C₁₄H₁₇Ru* + H*, by C–H scission", "doubts": ["Some of these results are doubtful; see the notes after them."], "r²SCAN+rVV10": {"top_eV": 0.06, "reaction_energy_eV": -1.27}, "notes_on_the_results": {"doubts": ["Another proposed path, which might be lower, came to nothing in DFT."]}}], "notes_on_the_results": {"doubts": ["In r²SCAN+rVV10 both the bound molecule and the face have gained spin, so an electron has probably moved between them, and the binding includes that.", "The bound molecule is an ion, with a Bader charge of +1.0 e and no bond to the face.", "D3's coefficients for Mo switch near these structures, by a step of about 0.18 eV for each such atom, so HSE06-D3(BJ)'s values are less sure.", "The program warned of the electronic state or energy of the bound molecule (changed order)."]}}, "SiOCH": {"cell": "1.45 nm², 109 atoms before the gas, 1×1 k-points and 540 eV", "whole_molecule": {"held_by": "no bond or hydrogen bond, going by distances", "shortest_distances_Å": {"its C to the face's H": 2.1}, "bader_charge_of_the_bound_molecule_e": 0.03, "binding_energy_eV": {"r²SCAN+rVV10": -0.84, "rev-vdW-DF2": -0.77, "optB88-vdW": -1.1, "HSE06-D3(BJ)": -0.97, "ωB97M-V": -0.9, "spread": "0.33 eV (39%)"}, "vibrations": "calculated", "desorption": {"log10_prefactor_per_second_at_250_C": 17.3, "log10_rate_constant_per_second": {"r²SCAN+rVV10": [8.6, 10.3, 11.4], "rev-vdW-DF2": [9.3, 10.9, 11.9], "optB88-vdW": [5.5, 7.8, 9.3], "HSE06-D3(BJ)": [7.0, 9.0, 10.3], "ωB97M-V": [7.8, 9.6, 10.8], "spread": [3.8, 3.1, 2.6]}}}, "fastest_reaction_by_r²SCAN+rVV10_at_250_C": {"equation": "O–H* + Ru(EtCp)₂ → O–Ru(EtCp)* + EtCpH", "doubts": ["Some of these results are doubtful; see the notes after them."], "sort": "exchange of its EtCp with the face's O–H", "lengths_at_its_top_Å": {"O–H, parting": 1.24, "H–C, forming": 1.35, "Ru–O, forming": 2.17}, "barrier_eV": {"r²SCAN+rVV10": 2.02, "rev-vdW-DF2": 1.98, "optB88-vdW": 1.91, "HSE06-D3(BJ)": 2.21, "ωB97M-V": 2.35, "spread": "0.44 eV (22%)"}, "top_eV": {"r²SCAN+rVV10": 1.18, "rev-vdW-DF2": 1.2, "optB88-vdW": 0.81, "HSE06-D3(BJ)": 1.24, "ωB97M-V": 1.44, "spread": "0.63 eV (53%)"}, "reaction_energy_with_the_by_product_in_the_gas_eV": {"r²SCAN+rVV10": 1.98, "rev-vdW-DF2": 1.89, "optB88-vdW": 1.57, "HSE06-D3(BJ)": 1.96, "ωB97M-V": 2.02, "spread": "0.45 eV (23%)"}, "desorption_barrier_of_the_by_product_eV": {"r²SCAN+rVV10": 1.73, "rev-vdW-DF2": 1.62, "optB88-vdW": 1.71, "HSE06-D3(BJ)": 1.57, "ωB97M-V": 1.57, "spread": "0.16 eV (9%)"}, "vibrations": "calculated", "log10_prefactor_per_second_at_250_C": 12.2, "notes_on_the_results": {"doubts": ["A stretch of its way has no located saddle, and a higher one may lie there."]}}, "log10_rate_of_the_fastest_reaction_per_site_per_second": {"r²SCAN+rVV10": [-18.6, -14.5, -11.5], "rev-vdW-DF2": [-17.8, -13.6, -10.9], "optB88-vdW": [-13.9, -10.6, -8.3], "HSE06-D3(BJ)": [-18.7, -14.3, -11.4], "ωB97M-V": [-19.5, -15.1]}}}, "co_reactant_on_the_clean_surface": {"oxidised Mo": {"cell": "1.46 nm², 105 atoms before the gas, 1×1 k-points and 540 eV", "doubts": ["Some of these results are doubtful; see the notes after them."], "whole_molecule": {"held_by": "no bond or hydrogen bond, going by distances", "shortest_distances_Å": {"its H to the face's H": 2.06}, "bader_charge_of_the_bound_molecule_e": 0.01, "binding_energy_eV": {"r²SCAN+rVV10": -0.12, "rev-vdW-DF2": -0.12, "optB88-vdW": -0.14, "HSE06-D3(BJ)": -0.16, "ωB97M-V": -0.12, "spread": "0.04 eV (33%)"}, "vibrations": "calculated", "desorption": {"log10_rate_constant_per_second": {"r²SCAN+rVV10": ["at once", "at once", "at once"], "rev-vdW-DF2": ["at once", "at once", "at once"], "optB88-vdW": [12.8, 12.9, 13.0], "HSE06-D3(BJ)": [12.6, 12.7, 12.8], "ωB97M-V": ["at once", "at once", 13.1]}}}, "fastest_reaction_by_r²SCAN+rVV10_at_250_C": {"equation": "OH* + H₂ → H* + H₂O", "doubts": ["Its top is the highest structure on the lowest way through all that DFT's search calculated, and may be no true saddle.", "Some of these results are doubtful; see the notes after them."], "sort": "condensation of its H–H with the face's O–H group", "lengths_at_its_top_Å": {"H–H, parting": 1.04, "H–O, forming": 1.22, "Mo–H, forming": 2.0}, "barrier_eV": {"r²SCAN+rVV10": 1.15, "rev-vdW-DF2": 1.14, "optB88-vdW": 1.17, "HSE06-D3(BJ)": 1.1, "ωB97M-V": 1.41, "spread": "0.31 eV (27%)"}, "top_eV": {"r²SCAN+rVV10": 1.03, "rev-vdW-DF2": 1.02, "optB88-vdW": 1.03, "HSE06-D3(BJ)": 0.94, "ωB97M-V": 1.29, "spread": "0.35 eV (34%)"}, "reaction_energy_with_the_by_product_in_the_gas_eV": {"r²SCAN+rVV10": 1.98, "rev-vdW-DF2": 1.87, "optB88-vdW": 1.92, "HSE06-D3(BJ)": 1.58, "ωB97M-V": 1.69, "spread": "0.40 eV (20%)"}, "desorption_barrier_of_the_by_product_eV": {"r²SCAN+rVV10": 1.81, "rev-vdW-DF2": 1.64, "optB88-vdW": 1.67, "HSE06-D3(BJ)": 1.67, "ωB97M-V": 1.6, "spread": "0.21 eV (12%)"}, "vibrations": "calculated", "log10_prefactor_per_second_at_250_C": 10.7, "notes_on_the_results": {"doubts": ["An approximate top stands in for its transition state, so its rate is rough."]}}, "log10_rate_of_the_fastest_reaction_per_site_per_second": {"rev-vdW-DF2": [-14.7, -11.6, -8.6], "optB88-vdW": [-15.0, -12.1, -9.0], "HSE06-D3(BJ)": [-11.1, -8.8, -6.3], "ωB97M-V": [-13.1, -10.0, -7.5]}, "other_reactions": [{"equation": "H₂ → H* + H*", "doubts": ["Some of these results are doubtful; see the notes after them."], "r²SCAN+rVV10": {"top_eV": 1.52, "reaction_energy_eV": 1.02}, "notes_on_the_results": {"doubts": ["At 250 °C its product mostly falls back.", "Its reaction energy is that of a lower form of the product, to which no way was calculated."]}}], "notes_on_the_results": {"doubts": ["D3's coefficients for Mo switch near these structures, by a step of about 0.18 eV for each such atom, so HSE06-D3(BJ)'s values are less sure."]}}}, "co_reactant_on_what_the_precursor_leaves_at_250_C": {"oxidised Mo": {"the_fragment": "It's the product of O–H* + Ru(EtCp)₂ → O–Ru(EtCp)* + EtCpH. The fragment is taken as given. By r²SCAN+rVV10 at 250 °C and 10 Pa it forms at 10^-1.5 s⁻¹ for each site. An atom that is called the face's may be the fragment's.", "cell": "1.46 nm², 121 atoms before the gas, 1×1 k-points and 540 eV", "doubts": ["Some of these results are doubtful; see the notes after them."], "whole_molecule": {"held_by": "no bond or hydrogen bond, going by distances", "shortest_distances_Å": {"its H to the face's O": 2.86}, "bader_charge_of_the_bound_molecule_e": 0.01, "binding_energy_eV": {"r²SCAN+rVV10": -0.09, "rev-vdW-DF2": -0.1, "optB88-vdW": -0.14, "HSE06-D3(BJ)": -0.12, "spread": "0.05 eV"}, "vibrations": "calculated", "desorption": {"log10_prefactor_per_second_at_250_C": 12.6, "log10_rate_constant_per_second": {"r²SCAN+rVV10": [12.6, 12.6, 12.6], "optB88-vdW": [12.2, 12.2], "HSE06-D3(BJ)": [12.2, 12.3, 12.3]}}}, "fastest_reaction_by_r²SCAN+rVV10_at_250_C": {"equation": "Ru(EtCp)* + H₂ → RuH(EtCp)* + H*, with that H on an atom that held the fragment", "doubts": ["Some of these results are doubtful; see the notes after them."], "sort": "scission of its H–H bond across the fragment's bond to the face", "lengths_at_its_top_Å": {"H–H, parting": 0.94, "H–O, forming": 1.34, "Ru–H, forming": 1.76}, "bader_charge_of_the_gas's_atoms_at_its_end_e": 0.59, "reaction_energy_eV": {"r²SCAN+rVV10": -0.31, "rev-vdW-DF2": -0.02, "optB88-vdW": 0.0, "HSE06-D3(BJ)": -0.67, "spread": "0.67 eV (216%)"}, "vibrations": "calculated and estimated", "log10_prefactor_per_second_at_250_C": 10.1, "notes_on_the_results": {"doubts": ["A constrained structure stands in for its transition state, so its rate is rough. By r²SCAN+rVV10 at 250 °C its product mostly falls back, so its rate rests on the assumed further step, and would be higher if that is quicker."]}}, "other_reactions": [{"equation": "Ru(EtCp)* + H₂ → RuH* + EtCpH", "doubts": ["Some of these results are doubtful; see the notes after them."], "r²SCAN+rVV10": {"reaction_energy_with_the_by_product_in_the_gas_eV": 2.24}, "notes_on_the_results": {"doubts": ["Its top is a constrained structure, and no saddle."]}}], "notes_on_the_results": {"doubts": ["D3's coefficients for Mo switch near these structures, by a step of about 0.17 eV for each such atom, so HSE06-D3(BJ)'s values are less sure."]}}, "SiOCH": {"the_fragment": "It's the product of O–H* + Ru(EtCp)₂ → O–Ru(EtCp)* + EtCpH. The fragment is taken as given. By r²SCAN+rVV10 at 250 °C and 10 Pa it forms at 10^-14.5 s⁻¹ for each site. That first reaction has doubts of its own. An atom that is called the face's may be the fragment's.", "cell": "1.45 nm², 125 atoms before the gas, 1×1 k-points and 540 eV", "whole_molecule": {"held_by": "2 bonds between its H and the face's Ru", "shortest_distances_Å": {"its H to the face's Ru": 1.72}, "its_most_stretched_bond": "H–H, by 15%", "bader_charge_of_the_bound_molecule_e": -0.03, "binding_energy_eV": {"r²SCAN+rVV10": -0.53, "rev-vdW-DF2": -0.43, "optB88-vdW": -0.41, "HSE06-D3(BJ)": -0.53, "ωB97M-V": -0.49, "spread": "0.12 eV (23%)"}, "vibrations": "calculated", "desorption": {"log10_prefactor_per_second_at_250_C": 15.3, "log10_rate_constant_per_second": {"r²SCAN+rVV10": [10.1, 11.1, 11.8], "rev-vdW-DF2": [11.3, 12.1, 12.6], "optB88-vdW": [11.5, 12.2, 12.7], "HSE06-D3(BJ)": [10.1, 11.1, 11.8], "ωB97M-V": [10.6, 11.5, 12.1], "spread": [1.4, 1.1, 0.9]}}}, "fastest_reaction_by_r²SCAN+rVV10_at_250_C": {"equation": "Ru(EtCp)* + H₂ → RuH* + EtCpH", "doubts": ["Some of these results are doubtful; see the notes after them."], "sort": "transfer of its hydrogen to the fragment's EtCp", "lengths_at_its_top_Å": {"H–H, parting": 2.02, "H–C, forming": 1.5, "Ru–H, forming": 1.54}, "reaction_energy_with_the_by_product_in_the_gas_eV": {"r²SCAN+rVV10": 3.14, "rev-vdW-DF2": 3.48, "optB88-vdW": 3.49, "HSE06-D3(BJ)": 3.05, "ωB97M-V": 3.08, "spread": "0.44 eV (14%)"}, "the_same_with_the_product_settled_to_a_lower_form_which_the_rates_do_not_use_eV": {"r²SCAN+rVV10": 3.03, "rev-vdW-DF2": 3.35, "optB88-vdW": 3.36, "HSE06-D3(BJ)": 2.93, "ωB97M-V": 2.91, "spread": "0.45 eV (15%)"}, "desorption_barrier_of_the_by_product_eV": {"r²SCAN+rVV10": 3.23, "rev-vdW-DF2": 3.51, "optB88-vdW": 3.51, "HSE06-D3(BJ)": 3.06, "ωB97M-V": 2.91, "spread": "0.60 eV (19%)"}, "vibrations": "calculated", "log10_prefactor_per_second_at_250_C": 13.3, "notes_on_the_results": {"doubts": ["By r²SCAN+rVV10 at 250 °C its product mostly falls back, so its rate rests on the assumed further step, and would be higher if that is quicker.", "Another proposed path, which might be lower, came to nothing in DFT.", "The total spin changes on its way, and that crossing wasn't calculated."]}}, "other_reactions": [{"equation": "Ru(EtCp)* + H₂ → RuH(EtCp)* + H*, with that H on an atom that held the fragment", "doubts": ["Some of these results are doubtful; see the notes after them."], "r²SCAN+rVV10": {"reaction_energy_eV": 0.22}, "notes_on_the_results": {"doubts": ["At 250 °C its product mostly falls back.", "Its reaction energy is that of a lower form of the product, to which no way was calculated."]}}]}}, "comparison": {"about": "These are calculated steps on ideal slabs, and no forecast of whether or where a film grows, even where the methods agree. A rule that we built on such steps called 22 of 50 published cases of selective deposition rightly (44%), where always saying “no selectivity” gets 25. What follows comes from the same states as the rates above. The precursor's uptake is how often an empty site gains it for at least a second. Where the bound molecule stays that long, every collision is assumed to count, less any that a calculated saddle before that state turns back. Otherwise it's the collisions times the chance of its likeliest reaction that leaves its central atom there. It has a range where a product can fall back or carry that atom off, or where the whole molecule, if it ignored its neighbours, would fill most sites but leaves within a second, as the further step that uses that state up takes a second or no time. Where r²SCAN+rVV10 has a by-product leave within that second, its calculated exit is the further step, and gives no range.", "log10_of_the_precursor's_uptake_on_oxidised Mo_over_that_on_SiOCH": {"r²SCAN+rVV10": ["13.5 to 22.8", "13.6 to 18.6", 10.7], "rev-vdW-DF2": ["12.2 to 22.0", 11.4, 8.9], "optB88-vdW": ["14.4 to 18.1", "11.8 to 14.7", 9.2], "HSE06-D3(BJ)": ["19.5 to 22.8", "13.1 to 18.4", 10.6], "spread": [7.3, 7.2, 1.8]}, "at_250_C": "By r²SCAN+rVV10, on oxidised Mo the precursor is taken up by reacting (O–H* + Ru(EtCp)₂ → O–Ru(EtCp)* + EtCpH), at about 10^-1 s⁻¹, or at about 10^4 s⁻¹ if the whole molecule, which is held as an ion, perhaps only one to a cell, but leaves within a second, is used up at once. On SiOCH the precursor is taken up by reacting (O–H* + Ru(EtCp)₂ → O–Ru(EtCp)* + EtCpH), at under 10^-10 s⁻¹. On SiOCH part of that reaction's way has no calculated top, so the rate may be too high. Its calculated uptake is at least tenfold faster on oxidised Mo by all 4 methods."}, "run_times": {"about": "Measured hours of all the calculations that this pair draws on, most of which other records share. A card is a GPU.", "programs": ["dft", "dft", "PET-MAD-S 1.6.0", "dft-python", "simple-dftd3 1.7"], "r²SCAN+rVV10": {"core_hours": 2172.8, "card_hours": 1.58}, "rev-vdW-DF2": {"core_hours": 43.67}, "optB88-vdW": {"core_hours": 47.28}, "HSE06-D3(BJ)": {"core_hours": 116.78, "card_hours": 0.26}, "ωB97M-V": {"core_hours": 32.17, "card_hours": 0.47}, "searches, and other runs": {"core_hours": 388.97, "card_hours": 0.33}}}